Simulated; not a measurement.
{"formula": "HoMn2Ge2", "space_group": "I4/mmm", "property": "surface energy and work function", "of": {"face": "(1 0 1)", "termination": "Ge, with Mn at 0.51 Å beneath it as cut"}, "method": {"name": "r²SCAN on a slab", "program": "our DFT code", "known_error": "In our r²SCAN tests on four faces of Fe and Ni, work functions were 0.25 to 1.0 eV too low, and Fe's mean surface energy matched measurement; other magnets' are untested."}, "notes": ["The slab was started in the crystal's magnetic order, and no other was tried at the face.", "The surface stress is rough: in our test on one face of a metal, it went from 0.8 to 1.9 N/m with the mesh and the thickness.", "The moments are sizes, for each element's outermost atoms, however deep those lie. Each is within a sphere whose radius is about 0.4 of its atom's shortest bond, so a change in that bond at the face changes the value by that alone.", "The slab is bare and stoichiometric. A learned potential (PET-OMat) chose its cut and starting positions, from which r²SCAN relaxed it. A reconstruction may have been missed, and no other thickness was tried.", "The remaining notes are on the crystal's structure and ground state.", "Ho is calculated as trivalent, with its 4f electrons held in the core, so their moment and levels are left out. Its PAW file is pslibrary's, regenerated with an added f projector that was set by agreement with VASP.", "r²SCAN can give a metal moments that are too large, or that the real one lacks, and can choose the wrong order.", "r²SCAN's large moments on Mn made several metals' volumes over 5% too large in our tests."], "caution": "The crystal's structure or ground state is in some doubt; see the notes after the results.", "structure": {"cell": {"a": 4.055, "c": 10.857}, "sites": [["Ho", "2a", 0, 0, 0], ["Mn", "4d", 0, 0.5, 0.25], ["Ge", "4e", 0, 0, 0.3849]], "relaxed_in": "r²SCAN", "starting_structure": "a calculated one from the Materials Project", "slab": {"atoms": 60, "thickness_A": 11.4, "surface_cell": {"a": 4.06, "b": 23.18, "gamma": 90.0}}}, "values": {"surface_energy_J_per_m2": 1.4, "work_function_eV": 4.74, "tensile_surface_stress_averaged_over_directions_N_per_m": 1.2, "outer_atoms_move_out_from_slab_middle_A": {"Ge": -0.04}, "moment_within_spheres_of_topmost_atoms_μB": {"Mn": 3.95}, "their_moment_within_spheres_in_the_crystal_μB": {"Mn": 3.49}}, "ground_state": {"method": "r²SCAN", "program": "our DFT code", "energy_above_hull_meV_per_atom": 0, "magnetic_order_without_4f_moments": "antiferromagnetic"}, "notes_on_the_results": {"notes": ["The cut breaks 17.0 Ho–Ge (3.13 Å), 8.5 Ho–Mn (3.36 to 3.41 Å), 8.5 Mn–Ge (2.49 to 2.52 Å), 8.5 Mn–Mn (2.87 Å) and 4.3 Ge–Ge (2.48 to 2.51 Å) bonds per nm², for the two new faces together.", "The remaining notes are on the crystal's structure and ground state.", "In its magnetic order, a distortion shifts atoms by up to 0.03 Å, which is averaged out in the structure that is given."]}, "run_times": {"this_property": ["The learned potential PET-OMat, first guess at the structure, which DFT may not use (20 atoms): 11 s on 4 vCPUs (Intel Xeon).", "The learned potential PET-OMat, screening and relaxations of candidate slabs, 4 runs: from 31 s (at most 96 atoms, 1 face) to 2.4 min (at most 96 atoms, 6 faces) on 16 vCPUs, summing to 4.2 min.", "Our DFT code, r²SCAN relaxation in a fixed cell, 4 runs (spin-polarised, cell with vacuum, 5 steps): from 64 s (20 atoms, 81 k-points) to 7.5 min (80 atoms, 18 k-points) on 16 vCPUs (AMD EPYC), summing to 14 min.", "Our DFT code, r²SCAN single point, 8 runs (spin-polarised): from 45 s (20 atoms, 588 k-points) to 4.4 min (80 atoms, 28 k-points, cell with vacuum) on 16 vCPUs (AMD EPYC), summing to 18 min.", "Together these used 9.8 vCPU-hours.", "These runs were for 4 cuts of its faces together."]}}